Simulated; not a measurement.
{"formula": "La2PtGa3", "space_group": "Pmm2", "property": "electric field gradients and quadrupole couplings", "method": {"name": "r²SCAN", "program": "dft", "known_error": "These runs use's own PAW data, which differ from the ground state's."}, "notes": ["The gradients are for atoms at rest. Vzz is the tensor's principal value of largest size. A coupling is the size of eQVzz/h, for the isotope's tabulated quadrupole moment Q (Stone, IAEA, INDC(NDS)-0833, 2021). A site's number counts its element's sites in the structure's order.", "Spin–orbit coupling is left out, which can move the gradients at and beside Pt. In our tests it moved some heavy elements' by next to nothing, and Bi's in Bi₂Se₃ by over half.", "We haven't compared a gradient at Pt with measurement, so the known error doesn't cover it."], "structure": {"cell": {"a": 4.259, "b": 4.305, "c": 7.698}, "sites": [["La", "1a", 0, 0, 0], ["La", "1b", 0, 0.5, 0.4833], ["Pt", "1c", 0.5, 0, 0.3289], ["Ga", "1c", 0.5, 0, 0.6607], ["Ga", "1d", 0.5, 0.5, 0.1529], ["Ga", "1d", 0.5, 0.5, 0.8266]], "relaxed_in": "r²SCAN", "starting_structure": "a calculated one from the Alexandria database"}, "values": {"sites": {"La1": {"Vzz_1e21_V_per_m2": 3.05, "asymmetry": 0.13, "isotope": "139La", "quadrupole_coupling_size_MHz": 15.2, "highest_NQR_line_MHz": 3.25}, "La2": {"Vzz_1e21_V_per_m2": -5.76, "asymmetry": 0.48, "isotope": "139La", "quadrupole_coupling_size_MHz": 28.7, "highest_NQR_line_MHz": 6.0}, "Pt": {"Vzz_1e21_V_per_m2": 44.3, "asymmetry": 0.44, "Vzz_axis": "along a"}, "Ga1": {"Vzz_1e21_V_per_m2": 5.49, "asymmetry": 0.58, "isotope": "69Ga", "quadrupole_coupling_size_MHz": 22.7, "highest_NQR_line_MHz": 12.0}, "Ga2": {"Vzz_1e21_V_per_m2": 4.55, "asymmetry": 0.22, "isotope": "69Ga", "quadrupole_coupling_size_MHz": 18.8, "highest_NQR_line_MHz": 9.49}, "Ga3": {"Vzz_1e21_V_per_m2": 0.43, "asymmetry": 0.51, "isotope": "69Ga", "quadrupole_coupling_size_MHz": 1.79, "highest_NQR_line_MHz": 0.932}}}, "ground_state": {"method": "r²SCAN", "program": "dft", "energy_above_hull_meV_per_atom": 43, "magnetic_order": "none"}, "notes_on_the_results": {"notes": ["By Löwdin's projections in the DFT code, Pt's d orbitals hold 9.01 electrons, and dxy + dx²−y² − (dxz + dyz)/2 − dz² is −0.08, with z along the axis of Vzz. These counts move charge from anions to cations, so they compare only between sites with like neighbours, and to about 0.03 electron. A positive imbalance makes Vzz more positive, but uneven p orbitals, which aren't counted, often outweigh it.", "The gradient at Pt is what is left of large parts that cancel.", "At La1, La2, Ga1, Ga2 and Ga3, a coarser mesh of k-points may change the gradient by up to a quarter, or by 0.04 × 10²¹ V/m² where it is small."]}, "run_times": {"this_property": ["r²SCAN single point with electric field gradients (6 atoms, 2,744 k-points): 71 s on 4 vCPUs (Intel Xeon).", "r²SCAN single point with electric field gradients on a coarser k-mesh as a check (6 atoms, 1,320 k-points): 2.0 min on 4 vCPUs (Intel Xeon).", "r²SCAN single point (6 atoms, 630 k-points): 51 s on 4 vCPUs (AMD EPYC).", "Together these used 16 vCPU-minutes."]}}